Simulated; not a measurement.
{"formula": "La4SnSiTe2", "space_group": "P2/m", "property": "Mössbauer parameters", "of": {"nucleus": "119Sn"}, "method": {"name": "r²SCAN+rVV10", "program": "dft", "known_error": "In our tests its isomer shifts missed 27 measured ones by 0.12 mm/s on average, and its splittings were typically a quarter off, and too large for tin(II)."}, "notes": ["The parameters are for atoms at rest. Velocities are for the γ ray of 23.87 keV. The splitting has the sign of eQVzz, for the excited level's tabulated quadrupole moment Q of −132 mb (Stone, IAEA, INDC(NDS)-0833, 2021).", "The isomer shift is against CaSnO₃ or SnO₂, from the density at the nucleus by a straight line that is fitted to the measured shifts of 27 sites. How well it ranks similar crystals hasn't been tested.", "Spin–orbit coupling is left out, which can move the gradients at and beside Sn and Te. In our tests it moved some heavy elements' by next to nothing, and Bi's in Bi₂Se₃ by over half.", "Where the asymmetry is near 1, the signs and Vzz's axis say little."], "structure": {"cell": {"a": 7.903, "b": 4.533, "c": 7.97, "beta": 109.13}, "sites": [["La", "2m", 0.2652, 0, 0.7721], ["La", "2n", 0.2535, 0.5, 0.2345], ["Sn", "1a", 0, 0, 0], ["Si", "1e", 0.5, 0.5, 0], ["Te", "1f", 0, 0.5, 0.5], ["Te", "1g", 0.5, 0, 0.5]], "relaxed_in": "r²SCAN+rVV10", "starting_structure": "a calculated one from the Alexandria database"}, "values": {"sites": {"Sn": {"isomer_shift_mm_per_s": 2.02, "quadrupole_splitting_mm_per_s": -0.22, "Vzz_1e21_V_per_m2": 2.32, "asymmetry": 0.92, "Vzz_axis": "along b"}}}, "ground_state": {"method": "r²SCAN+rVV10", "program": "dft", "energy_above_hull_meV_per_atom": 37, "magnetic_order": "none"}, "notes_on_the_results": {"notes": ["At Sn, a coarser mesh of k-points changes the quadrupole splitting by 0.02 mm/s.", "By Löwdin's projections, Sn's valence shell holds 1.39 s and 3.22 p electrons, of which the p orbital along the axis of Vzz holds 1.05 electrons, and the two across it 1.09 each on average. These counts move charge from anions to cations, so they compare only between sites with like neighbours, and to about 0.03 electron. In our tests an imbalance of under 0.2 electron followed the gradient poorly. In a few test crystals an s electron was worth about +3.6 mm/s of shift, and a p electron −0.4."]}, "run_times": {"this_property": ["r²SCAN+rVV10 single point with electric field gradients, 2 runs (8 atoms): 21 s (686 k-points) and 43 s (1,458 k-points) on 16 vCPUs (AMD EPYC).", "r²SCAN+rVV10 single point (8 atoms, 336 k-points): 28 s on 16 vCPUs (AMD EPYC).", "Together these used 25 vCPU-minutes."]}}